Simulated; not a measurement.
{"title": "Se in place of As, by its depth in InAs(110)", "sort": "surface segregation", "process": "epitaxy on InAs from the vapour, or its doping, pretreatment or contamination", "equation": "Se (deep) + As (shallow) → Se (shallow) + As (deep)", "surface": "InAs(110): unreconstructed, and the face of cleavage rather than the usual one of growth. It is clean.", "series": [{"series": "surface segregation, as the dopant changes (its sublattice: anion sites; crystal: InAs; face: (110); cover: none)", "what_changes": "the dopant", "here": "Se"}, {"series": "surface segregation, as the crystal changes (dopant: Se; its sublattice: anion sites; face: (110); cover: none)", "what_changes": "the crystal", "here": "InAs"}], "method": {"slab": "The slab has 9 atomic layers, and was built at the bulk's r²SCAN+rVV10 lattice constants. Its lowest layer is held, as is the underside's ending of H. The top's reconstruction and cover were chosen, and weren't tested against others. The dopant was relaxed from the lattice's sites, and from those with four neighbours in the lattice also with one bond stretched. No other form, such as an interstitial, was searched for. For this record DFT relaxed all but the 24 held atoms of the slab's 120 (In₅₄As₅₃H₁₂Se), in a periodic cell of 12.90 by 12.17 Å at 90° (1.57 nm²) that is 32.5 Å high.", "dft": "Plane-wave PAW DFT in our DFT code, with a cutoff of 510 eV (around which the plane waves fade out), a 2×2 mesh of k-points shifted from Γ by 0.5 and 0.5 of a step, Gaussian smearing of 0.02 eV and a dipole correction. Structures were converged on r²SCAN+rVV10's own forces, to 0.03 eV/Å unless a doubt says otherwise, by our optimiser, in which a learned potential only chooses the next point. Each energy is then a single point with a search for lower electronic states, magnetic ones included. The values in HSE06-D3(BJ), rev-vdW-DF2 and RPBE are such single points on r²SCAN+rVV10's structures, and not those methods' own minima or saddles. RPBE has no dispersion term, so can put a state that dispersion binds, as it does a large adsorbed molecule, far too high. The values on a finer k-mesh are single points on the same structures.", "search": "Each slab was relaxed by DFT from the built lattice, with no search for rebuilt forms, so a lower form may exist.", "warnings": "The optimiser's points go through the program's interface for dynamics, which can warn of a trajectory's energy whenever the search jumps to an unrelated structure. A real change of electronic state at a given structure shows against its single point, and is then listed as a doubt."}, "known_errors": ["This sort of step missed our check against measurements. Against 6 measured segregation enthalpies on Si(001) and Ge(001), r²SCAN+rVV10 was off by 0.29 eV on average (53% of their mean size), and too low in 4. On the same structures the error was 0.30 eV (53%) in HSE06-D3(BJ), 0.26 eV (47%) in rev-vdW-DF2, 0.28 eV (51%) in RPBE. Of 9 differences over 0.3 eV between those cases, r²SCAN+rVV10 had the right sign in 8, and was off by 0.39 eV (72%) on average. The references are all one laboratory's, from growth that may not have reached equilibrium, and no compound was checked.", "On our structures, mostly of non-metals, VASP's single points repeated 133 of r²SCAN+rVV10's barriers to 0.008 eV on average (1% of their mean size), and 159 reaction energies to 0.012 eV (1%). A finer k-mesh moved such values by under 0.01 eV on average (under 1%), and by 0.17 eV at most.", "Segregation energies can depend more on the k-mesh than that average, where the dopant gives a carrier. A dopant can also give its carrier to the surface's own states, and its energy then needn't have levelled off by the deep reference's layer.", "Energies are electronic ones, extrapolated to no smearing, with no zero-point, thermal or entropy terms and no spin–orbit coupling. They hold for this slab and coverage, and the slab's size wasn't varied for this case."], "doubts": ["Some of these results are doubtful; see the notes after them."], "values": [{"quantity": "segregation energy to the top atomic layer", "definition": "The neutral slab's energy with the Se atom there, less that with it in the sixth atomic layer, so it's negative where the shallower site is favoured. There is one Se atom to 157 Å² of the face, so neither state is the dilute bulk's. A state whose carrier was spread out was also relaxed from the structure and moments of one in which it's trapped.", "eV": {"r²SCAN+rVV10": -0.66, "HSE06-D3(BJ)": -0.76, "rev-vdW-DF2": -0.37, "RPBE": -0.36, "r²SCAN+rVV10 on a finer k-mesh": -0.52}, "agreement": "The slab's 3 methods with dispersion agree on the sign, and span 0.39 eV, or 59% of r²SCAN+rVV10's value. RPBE, without dispersion, has the same sign as r²SCAN+rVV10."}, {"quantity": "segregation energy to the second atomic layer", "definition": "As for the value before, at this site.", "eV": {"r²SCAN+rVV10": -0.22, "HSE06-D3(BJ)": -0.26, "rev-vdW-DF2": -0.02, "RPBE": -0.05, "r²SCAN+rVV10 on a finer k-mesh": -0.08}, "agreement": "The slab's 3 methods with dispersion agree on the sign, and span 0.24 eV, or 109% of r²SCAN+rVV10's value. RPBE, without dispersion, has the same sign as r²SCAN+rVV10."}, {"quantity": "segregation energy to the third atomic layer", "definition": "As for the value before, at this site.", "eV": {"r²SCAN+rVV10": -0.06, "HSE06-D3(BJ)": -0.05, "rev-vdW-DF2": 0.09, "RPBE": 0.06, "r²SCAN+rVV10 on a finer k-mesh": 0.06}, "agreement": "The slab's 3 methods with dispersion disagree on the sign, and span 0.15 eV. RPBE, without dispersion, has the opposite sign to r²SCAN+rVV10."}, {"quantity": "segregation energy to the fourth atomic layer", "definition": "As for the value before, at this site.", "eV": {"r²SCAN+rVV10": -0.02, "HSE06-D3(BJ)": -0.02, "rev-vdW-DF2": 0.0, "RPBE": 0.0, "r²SCAN+rVV10 on a finer k-mesh": -0.05}, "agreement": "The slab's 3 methods with dispersion span 0.02 eV."}], "notes": ["HSE06-D3(BJ)'s values are less sure, since the program warned of the state “Se in the fourth atomic layer” and the state “Se in the sixth atomic layer” (gap may close).", "In HSE06-D3(BJ) the atoms' moments differ much from r²SCAN+rVV10's in the state “Se in the sixth atomic layer”."], "states": {"about": "All of these are r²SCAN+rVV10's, unless a key names another method. An atom's number is its place in the cell, and a bonded neighbour is any atom within about 1.3 times the sum of the covalent radii, which at a saddle can be a mere contact. Atoms' moments are Hirshfeld's. A slab's gap and edges are those of the whole thin slab at its k-points, surface states and underside included, so they aren't the material's own. Those points omit Γ, so they can overstate even the slab's gap, and serve only to compare states. The dipole is the whole cell's, and is positive where its positive end is on top.", "each": [{"state": "Se in the top atomic layer", "formula": "In₅₄As₅₃H₁₂Se", "forms_relaxed_by_dft": 1, "bonded_neighbours_Å": {"Se4": "In7 2.62, In16 2.64, In8 2.81"}, "bader_charges_e": {"Se4": -0.83}, "moments_muB": {"cell": 1.0, "In8": 0.47, "As5": 0.14}, "gap_eV": {"r²SCAN+rVV10": 0.73, "HSE06-D3(BJ)": 0.94}, "band_edges_from_the_vacuum_eV": {"r²SCAN+rVV10": {"highest_filled": -4.61, "lowest_empty": -3.88}, "HSE06-D3(BJ)": {"highest_filled": -4.65, "lowest_empty": -3.71}}, "dipole_e_Å": 0.08, "positions_Å": "Se4 2.12 4.37 24.63; In7 -0.14 5.57 24.07; In8 4.44 5.96 24.71; In16 2.15 2.90 22.44"}, {"state": "Se in the second atomic layer", "formula": "In₅₄As₅₃H₁₂Se", "forms_relaxed_by_dft": 2, "bonded_neighbours_Å": {"Se20": "In32 2.69, In22 2.71, In23 2.71, In8 2.86"}, "bader_charges_e": {"Se20": -0.87}, "moments_muB": {"cell": 1.0, "In8": 0.45, "As4": 0.13, "As5": 0.13}, "gap_eV": {"r²SCAN+rVV10": 0.66, "HSE06-D3(BJ)": 0.86}, "band_edges_from_the_vacuum_eV": {"r²SCAN+rVV10": {"highest_filled": -4.53, "lowest_empty": -3.87}, "HSE06-D3(BJ)": {"highest_filled": -4.57, "lowest_empty": -3.7}}, "dipole_e_Å": 0.0, "positions_Å": "In8 4.30 5.88 24.77; Se20 4.30 7.47 22.40; In22 2.11 9.07 22.53; In23 6.49 9.07 22.53; In32 4.30 5.91 20.21"}, {"state": "Se in the third atomic layer", "formula": "In₅₄As₅₃H₁₂Se", "forms_relaxed_by_dft": 3, "bonded_neighbours_Å": {"Se28": "In40 2.72, In31 2.75, In32 2.76, In16 2.83"}, "bader_charges_e": {"Se28": -0.88}, "moments_muB": {"cell": 1.0, "In8": 0.42}, "gap_eV": {"r²SCAN+rVV10": 0.35, "HSE06-D3(BJ)": 0.48}, "band_edges_from_the_vacuum_eV": {"r²SCAN+rVV10": {"highest_filled": -4.32, "lowest_empty": -3.97}, "HSE06-D3(BJ)": {"highest_filled": -4.3, "lowest_empty": -3.82}}, "dipole_e_Å": -0.12, "positions_Å": "In16 2.17 2.93 22.74; Se28 2.15 4.44 20.36; In31 -0.10 6.03 20.32; In32 4.39 6.05 20.34; In40 2.15 2.89 18.12"}, {"state": "Se in the fourth atomic layer", "formula": "In₅₄As₅₃H₁₂Se", "forms_relaxed_by_dft": 3, "bonded_neighbours_Å": {"Se44": "In32 2.73, In56 2.73, In46 2.74, In47 2.74"}, "bader_charges_e": {"Se44": -0.86}, "moments_muB": {"cell": 0.6}, "gap_eV": {"r²SCAN+rVV10": 0.02, "HSE06-D3(BJ)": 0.08}, "dipole_e_Å": 0.1, "positions_Å": "In32 4.30 5.91 20.39; Se44 4.30 7.50 18.17; In46 2.07 9.08 18.21; In47 6.53 9.08 18.21; In56 4.30 5.90 15.95"}, {"state": "Se in the sixth atomic layer", "formula": "In₅₄As₅₃H₁₂Se", "forms_relaxed_by_dft": 3, "bonded_neighbours_Å": {"Se68": "In80 2.73, In71 2.74, In70 2.74, In56 2.74"}, "bader_charges_e": {"Se68": -0.87}, "gap_eV": {"r²SCAN+rVV10": 0.0, "HSE06-D3(BJ)": 0.06}, "dipole_e_Å": -0.02, "positions_Å": "In56 4.30 5.90 16.13; Se68 4.30 7.48 13.89; In70 2.07 9.07 13.88; In71 6.53 9.07 13.88; In80 4.30 5.90 11.67"}]}, "notes_on_the_results": {"doubts": ["In the deep reference the dopant's carrier is spread out, while with the dopant in some shallower sites it's trapped on one other atom. Those values include that trapping, which a hybrid tends to favour."]}, "run_times": ["r²SCAN+rVV10 relaxation in our DFT code, with the learned potential PET-MAD choosing the steps, 12 runs (120 atoms): 441 to 1,920 s each on 32 vCPUs (AMD EPYC, Intel Xeon).", "r²SCAN+rVV10 single point in our DFT code, with a search for lower electronic states, 12 runs (120 atoms): 231 to 867 s each on 32 vCPUs (AMD EPYC, Intel Xeon).", "rev-vdW-DF2 single point in our DFT code, with a search for lower electronic states, 5 runs (120 atoms): 137 to 314 s each on 32 vCPUs (AMD EPYC, Intel Xeon).", "RPBE single point in our DFT code, with a search for lower electronic states, 5 runs (120 atoms): 123 to 287 s each on 32 vCPUs (AMD EPYC).", "HSE06-D3(BJ) single point in our DFT code, with a search for lower electronic states, 5 runs (120 atoms): 45 to 54 s each on one H100.", "r²SCAN+rVV10 single point in our DFT code, with a search for lower electronic states, 5 runs (120 atoms): 638 to 1,207 s each on 60 vCPUs (AMD EPYC)."]}